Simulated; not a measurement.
{"formula": "Pd3Se8", "space_group": "R-3", "property": "Bader charges", "method": {"name": "r²SCAN, with Bader's analysis of the density", "program": "our DFT code", "known_error": "In our tests on over 100 crystals, our DFT code's and VASP's mean charges of an element differed by 0.01 e in the median, and by about 0.3 e at most, in perchlorates, where our DFT code's match a calculation with all the electrons."}, "notes": ["A Bader charge is not an oxidation state: in a salt it's usually smaller, and in an alloy it also counts how the atoms share the space.", "Our own script averages the atoms' charges, and gives any maximum of the density on a bond between two like atoms of a non-metal or metalloid to those atoms.", "Electrons between the atoms, as in an electride, count as an atom's unless the density has a maximum there."], "structure": {"cell": {"a": 8.878, "c": 10.407}, "sites": [["Pd", "9d", 0.5, 0, 0.5], ["Se", "6c", 0, 0, 0.1126], ["Se", "18f", 0.0232, 0.264, 0.3718]], "relaxed_in": "r²SCAN", "starting_structure": "a calculated one, made by putting other elements into a structure from the Materials Project or the Crystallography Open Database and relaxing it with the learned potential PET-OMat"}, "values": {"mean_charges_e": {"Pd": 0.24, "Se": -0.09}, "mean_basin_volumes_Å3": {"Pd": 16.8, "Se": 23.3}}, "ground_state": {"method": "r²SCAN", "program": "our DFT code", "energy_above_hull_meV_per_atom": 32, "magnetic_order": "none"}, "run_times": {"this_property": ["Our DFT code, r²SCAN single point with Bader charges (11 atoms, 432 k-points): 14 s on 16 vCPUs (AMD EPYC)."]}}